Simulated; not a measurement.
{"fragment": "C2H5", "formula": "C2H5", "covered_by": "F*, 12 in the cell, or 10.7 a nm²", "face": "Mo(110)", "about": "Part of a network of reactions for the thermal atomic layer deposition of Mo on itself. The slab was cut from the crystal at rev-vdW-DF2's lattice (a = 3.149 Å), and is 6.7 Å thick, with its lowest 50% of atoms held. In rev-vdW-DF2's tests of this slab with Cl, CO and an adatom, a finer k-mesh than the energies' moved an energy of adsorption by up to 0.03 eV (1.5%), a wider cell (where the site was the same) by 0.02 eV (0.8%), and more held layers by 0.02 eV (0.9%), where the percentages are of those energies' mean size. ", "method": "Plane-wave PAW DFT in our DFT code. rev-vdW-DF2 made the structures and vibrations, from starts that learned potentials proposed, and r²SCAN+rVV10, optB88-vdW and RPBE are single points on those structures. optB88-vdW is close kin to rev-vdW-DF2, so their agreement shows little. RPBE has no dispersion, so it binds large fragments too weakly, to the slab and to each other. A star marks what is adsorbed. Energies are electronic, with no zero-point energy unless they say so. PET-MAD ran with D3 dispersion. The slab is Mo64, with its lowest 32 atoms held, in a cell of 1.12 nm² by 25 Å, with a dipole correction. Its k-mesh is 2×2 shifted for structures and 3×3 for energies, which are extrapolated from a Gaussian smearing of 0.2 eV. Each energy had a search for lower electronic states. rev-vdW-DF2's also tested for a magnet, and the other methods have spin only where it found one. In a bond or a structure the slab's atoms are marked (s) and the layer's (l), and z is from the slab's highest atom under the layer alone. Atoms count as bonded within 1.22 times the sum of their covalent radii plus 0.1 Å, and hollows of different stacking aren't told apart. Wavenumbers are with the slab held still, so by the reduced mass the stretch of a bond to one of its atoms is too low, by up to about half where that atom is much the lighter. The layer is held still too, so the stretch of a heavy atom's bond to one of its light atoms can be several times too low. The layer's copies are spectators, and whatever the equation names is added to them. Every structure has that same count, which stay whole on the slab but are arranged anew, and its energy is taken against the layer alone, as its own search arranged it, which needn't be the lowest way. What is added can squeeze the spectators into the rest of a small cell, which can cost more than on a wide face at this coverage. Only a metal atom that is added, bare or in a complex, may bond to spectators, and not if one of its ligands is their like. Any other bond to one counts as another species, and so as another step. Whether such a layer would form, or last at a process's temperature, isn't tested here.", "the_layer_alone_in_rev-vdW-DF2": {"copies_by_their_bonds": {"F to 3 Mo": 8, "F to 2 Mo": 4}}, "known_errors": ["Against 9 binding energies of H, O and small molecules on Ru, Rh and Ir, derived from measurements, the mean absolute error was 0.33 eV (29% of the mean size) in rev-vdW-DF2, 0.49 (43%) in r²SCAN+rVV10, 0.33 (29%) in optB88-vdW and 0.29 (25%) in RPBE. In rev-vdW-DF2, all of them were too strong. RPBE's error is mostly that of NH₃ and two alkanes, which it binds too weakly or not at all. In rev-vdW-DF2, 7 differences between them of over 0.2 eV (0.61 on average) were 25% off, and 100% had the right sign. So rev-vdW-DF2 missed our pass mark (0.2 eV and 25%, with differences under 50% off and 85% right in sign). Trends between faces are barely tested. No measured case had a halogen, a precursor or a large ligand, or was on Mo or a compound.", "That check is of clean faces. Among spectators only two values were checked, water's binding among O on Ru and CO's barrier to burning among O on Rh (with 0.44 of a layer, against the measured 0.5), and the mean absolute error was 0.18 eV (20% of the mean size) in rev-vdW-DF2, 0.33 (37%) in r²SCAN+rVV10, 0.18 (21%) in optB88-vdW and 0.27 (30%) in RPBE. These are too few for a pass.", "A lower arrangement may exist. A fragment that is no step's reactant has seldom had such a start.", "Of 161 random states and tops on covered faces, a search twice as long from another seed found one lower by over 0.1 eV for 29 (18%), by 1.12 eV at most, and only a higher one for 25. It found one for 1 of the 2 that had none.", "In 14 random cases with no spin in the narrower cells, VASP's r²SCAN+rVV10 gave the saddles' heights over their two ends within 0.008 eV of this program's on average (1.0% of their mean size), and 0.04 eV at worst."], "search": "The learned potential PET-MAD relaxed 72 starts, and then 32 changes to the lowest. Some were set aside, as it broke up (15 starts). Another learned potential relaxed the lowest again. DFT relaxed 5 of the proposed structures.", "reaction": "2 CH4(g) → C2H5* + 1.5 H2(g)", "its_energy_eV": {"covered": {"rev-vdW-DF2": 0.81, "r²SCAN+rVV10": 0.84, "optB88-vdW": 0.86, "RPBE": 1.77, "range": "0.96 eV, 90% of their mean size (0.05 eV without RPBE)", "signs": "agree"}, "clean": {"rev-vdW-DF2": 0.4, "r²SCAN+rVV10": 0.38, "optB88-vdW": 0.49, "RPBE": 1.32}}, "rise_from_the_clean_face_eV": {"rev-vdW-DF2": 0.41, "r²SCAN+rVV10": 0.46, "optB88-vdW": 0.37, "RPBE": 0.45, "range": "0.09 eV, 21% of their mean size (0.09 eV without RPBE)", "signs": "agree"}, "in_rev-vdW-DF2": {"bonded": "C to 2 Mo; C to 1 Mo; H to 1 Mo", "bonded_on_the_clean_face": "C to 3 Mo; H to 1 Mo (×3); C to 1 Mo", "bonds_to_the_slab_Å": {"C1–Mo(s)": [2.29, 2.45], "C4–Mo(s)": [2.51], "H5–Mo(s)": [2.01]}, "own_bonds_Å": {"C1–H2": 1.1, "C1–H3": 1.12, "C1–C4": 1.51, "C4–H5": 1.16, "C4–H6": 1.1, "C4–H7": 1.1}, "bader_charge_e": -0.29, "bader_charges_e": {"C1": -0.39, "H2": 0.05, "H3": 0.02, "C4": -0.04, "H5": -0.06, "H6": 0.07, "H7": 0.06}, "work_function_eV": {"the_layer_alone": 5.59, "with_it": 5.26}, "wavenumbers_cm-1": "116 172 199 252 292 408 661 899 942 1022 1122 1158 1293 1372 1396 1529 2306 2757 2968 3017 3046", "to_the_nearest_spectators_Å": ["H2–F(l) 2.20", "H5–F(l) 2.21", "H3–F(l) 2.29"], "structure_Å": "C1 0.00 0.00 1.85; H2 0.97 0.30 2.27; H3 -0.12 -1.09 2.10; C4 -1.12 0.80 2.47; H5 -1.64 1.55 1.75; H6 -0.76 1.49 3.24; H7 -1.95 0.19 2.85; Mo(s) 0.18 -1.49 -0.08; Mo(s) -0.83 1.05 -0.01; F(l) 2.95 0.13 1.35; F(l) -3.45 2.77 1.37; F(l) -1.91 -2.37 1.45"}, "run_times": ["a search for a fragment's layers with the learned potential PET-MAD (90 atoms): 5,253 s on 16 vCPUs (AMD EPYC).", "anneals by molecular dynamics, and relaxations with a learned potential, and not DFT (76 atoms): 202 s on one shared H100.", "relaxations with a learned potential, and not DFT, 2 runs (76 to 83 atoms): 1 to 2 s each on one shared H100.", "rev-vdW-DF2 relaxation of a slab in our DFT code, 10 runs (76 to 83 atoms): 44 to 350 s each on 16 vCPUs (AMD EPYC, Intel Xeon).", "rev-vdW-DF2 single point on a slab in our DFT code, with a search for lower electronic states, 5 runs (76 to 83 atoms): 30 to 1,126 s each on 16 vCPUs (AMD EPYC, Intel Xeon).", "a search for a fragment's poses with the learned potential PET-MAD (71 atoms): 98 s on 16 vCPUs (AMD EPYC).", "a search for a fragment's poses among spectators with the learned potential PET-MAD (83 atoms): 238 s on 16 vCPUs (AMD EPYC).", "r²SCAN+rVV10 single point on a slab in our DFT code, with a search for lower electronic states, 2 runs (76 to 83 atoms): 131 to 195 s each on 16 vCPUs (AMD EPYC).", "optB88-vdW single point on a slab in our DFT code, with a search for lower electronic states, 2 runs (76 to 83 atoms): 52 to 79 s each on 16 vCPUs (AMD EPYC).", "RPBE single point on a slab in our DFT code, with a search for lower electronic states, 2 runs (76 to 83 atoms): 64 to 72 s each on 16 vCPUs (AMD EPYC).", "rev-vdW-DF2 force constants of an adsorbate by finite differences in our DFT code, 2 runs (83 atoms): 329 to 572 s each on 16 vCPUs (AMD EPYC)."]}